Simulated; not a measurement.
{"material": "MoNi₄ on Si(111)", "family": "metallic compounds on silicon and germanium", "design": {"semiconductor": "Si", "face": "(111)", "contact": "MoNi4"}, "name": "MoNi₄ on Si(111)", "semiconductor": "Si", "semiconductor_face": "(111)", "contact": "MoNi4", "contact_structure": "relaxed from COD 1523776", "contact_space_group": "I4/m", "spin": "none, so any magnetic order is left out", "terminating_element": null, "segregated_element": null, "method": "Periodic cells of alternating semiconductor and contact, each with two interfaces and its own orientation of the contact, which takes the strain. The learned potential PET-MAD chose each cell's endings and arrangement. Our DFT code then relaxed all but the semiconductor's middle in r²SCAN (PAW, 480 eV). A barrier joins r²SCAN's Fermi level to the bulk's HSE06 band edges through the electrostatic potential in that middle, with spin–orbit coupling in the valence edge. It and the interface energy are means of the cell's two interfaces. The interface energy is against the bulk semiconductor and the strained contact, whose strain energy is the learned potential's, at the chemical potentials given, which are in the middle of any range that is left free, and against the pure element for any added atoms. That with no reservoir has each cell at the potentials that favour it least, of those that the two crystals allow. A relaxation has settled once its forces are under 0.12 eV/Å and the next step promises under 0.03 eV, or once they are under 0.35 eV/Å and two steps have gained under 0.03 eV.", "check_against_measurements": {"summary": "This method failed its comparison with measurements on such contacts. Against published barriers of 12 compound contacts on Si and Ge, half of them sputtered nitrides and most with one reading, it was 0.30 eV off (root mean square). The difference between two contacts was 0.36 eV off, which is worse than the 0.26 eV of predicting none, and had the right sign in only 7 of 18 pairs that differ by 0.2 eV or more. Three of the nitrides, including the worst miss, had an amorphous layer at the interface, which the calculation lacks, but it fails without them too. SiGe and interface energies are unchecked. So these values are this method's, and aren't known to be a real contact's.", "properties": {}}, "notes": ["every interface is clean and at 0 K; the search lets the outer 3 to 4 Å of each crystal mix, which for a reactive metal can take up most or all of the contact, as that may be only 11 Å thick", "the search is short and can miss the lowest arrangement, and the barriers have no image lowering or band bending", "the k-mesh is shifted to leave out the zone's centre, so states at a band's very edge aren't sampled; a negative barrier means that the Fermi level lies in the band, and its size is rough", "VASP supplied the band edges' small steps from the k-mesh to the true extrema, and the spin–orbit shift"], "caution": "Some of these results are doubtful; see the notes after them.", "electron_barrier_eV": 0.55, "hole_barrier_eV": 0.57, "hse06_band_gap_eV": 1.12, "interface_energy_J_per_m2": -0.92, "interface_energy_with_no_reservoir_J_per_m2": -0.87, "values_are": "means over the cells", "cells_without_a_result": 0, "barrier_standard_error_eV": 0.07, "barrier_standard_error_is": "from the 0.14 eV by which such a contact's cells usually scatter", "chemical_potentials_against_the_elements_eV": {"Si": 0.0, "Mo": -0.09, "Ni": -0.02}, "cells": [{"contact_face": "(100)", "contact_strains_percent": [1.8, -5.4], "area_angstrom2": 38.4, "formula": "Mo8Ni44Si46", "electron_barrier_eV": 0.55, "hole_barrier_eV": 0.57, "interface_energy_J_per_m2": -1.03, "rough_electron_barriers_at_the_semiconductors_upper_and_lower_faces_from_the_field_in_its_middle_eV": [0.64, 0.46], "depth_of_the_deepest_atom_whose_bonding_differs_from_the_bulks_angstrom": 3.9, "k_mesh": [6, 6, 1], "largest_force_eV_per_angstrom": 0.069, "relaxation_settled": true, "thickest_mixed_layer_angstrom": 2.8, "contact_atoms": 52, "contact_atoms_over_3.6_angstrom_from_the_semiconductors": 24, "structure_from_the_learned_potential": {"lattice_angstrom": [[0.0, 6.662, 0.0], [-5.77, -3.331, 0.0], [0.6, 1.287, 37.108]], "species": ["Ni", "Ni", "Mo", "Mo", "Ni", "Ni", "Ni", "Ni", "Si", "Ni", "Ni", "Ni", "Si", "Si", "Ni", "Ni", "Si", "Si", "Ni", "Si", "Si", "Si", "Si", "Si", "Si", "Si", "Si", "Si", "Si", "Si", "Si", "Si", "Si", "Si", "Si", "Si", "Si", "Si", "Si", "Si", "Si", "Si", "Si", "Si", "Si", "Si", "Si", "Si", "Si", "Si", "Si", "Si", "Si", "Si", "Si", "Ni", "Si", "Si", "Ni", "Ni", "Si", "Si", "Ni", "Ni", "Ni", "Si", "Ni", "Ni", "Ni", "Ni", "Mo", "Mo", "Ni", "Ni", "Ni", "Ni", "Ni", "Ni", "Ni", "Ni", "Mo", "Mo", "Ni", "Ni", "Ni", "Ni", "Ni", "Ni", "Ni", "Ni", "Mo", "Mo", "Ni", "Ni", "Ni", "Ni", "Ni", "Ni"], "cartesian_positions_angstrom": [[-5.627, -3.197, -14.795], [-2.768, -1.572, -14.74], [-5.061, -0.823, -14.261], [-2.232, 0.793, -14.267], [-1.65, 3.138, -13.58], [-4.479, 1.468, -13.57], [-0.984, 5.516, -13.018], [-3.998, 3.791, -12.916], [-0.478, 1.146, -12.502], [-3.305, -0.576, -12.382], [-5.677, 0.078, -11.823], [-2.797, 1.875, -11.705], [-2.207, 4.278, -11.508], [-5.054, 2.341, -11.399], [-1.356, 0.03, -10.689], [-4.881, -2.062, -10.628], [-3.86, 0.274, -10.405], [-1.165, 2.308, -10.199], [-0.563, 4.535, -9.73], [-0.051, 6.666, -8.617], [-1.852, 3.309, -8.122], [-3.76, -0.019, -8.114], [-3.881, 4.364, -7.55], [-5.679, 1.141, -7.445], [-1.808, 1.07, -7.422], [-1.923, 1.11, -5.104], [-3.846, -2.221, -5.104], [0.0, 4.442, -5.104], [0.0, 2.221, -4.318], [-1.923, -1.11, -4.318], [-3.846, 2.221, -4.318], [0.0, 2.221, -1.963], [-1.923, -1.11, -1.963], [-3.846, 2.221, -1.963], [-3.846, 0.0, -1.178], [0.0, 6.662, -1.178], [-1.923, 3.331, -1.178], [-3.846, 0.0, 1.178], [0.0, 6.662, 1.178], [-1.923, 3.331, 1.178], [-1.923, 1.11, 1.963], [-3.846, -2.221, 1.963], [0.0, 4.442, 1.963], [-1.923, 1.11, 4.318], [-3.846, -2.221, 4.318], [0.0, 4.442, 4.318], [0.0, 2.221, 5.104], [-1.923, -1.11, 5.104], [-3.846, 2.221, 5.104], [-1.991, -1.085, 7.398], [-3.837, 2.08, 7.447], [-5.678, -1.15, 7.616], [-1.977, 3.351, 8.027], [-5.756, 3.213, 8.151], [-3.76, -0.024, 8.627], [-0.343, 3.274, 9.734], [-2.615, 3.968, 10.186], [-5.764, 2.57, 10.381], [-4.721, -1.854, 10.67], [-2.534, -0.358, 10.649], [-4.553, 0.535, 11.366], [-1.516, 1.993, 11.456], [-3.833, 2.725, 11.696], [-1.078, 4.454, 11.801], [-0.468, 0.159, 12.369], [-3.332, -1.568, 12.473], [-2.803, 0.724, 12.944], [-5.579, -0.872, 12.956], [-5.06, 1.452, 13.544], [-2.176, 3.077, 13.56], [-4.506, 3.738, 14.234], [-1.562, 5.436, 14.237], [-1.046, 1.135, 14.72], [-3.913, -0.545, 14.771], [-3.341, 1.764, 15.319], [-0.436, 3.442, 15.314], [-2.744, 4.084, 15.943], [-5.63, 2.422, 15.964], [-5.059, -1.912, 16.497], [-2.164, -0.238, 16.503], [-1.598, 2.102, 17.077], [-4.482, 0.429, 17.093], [-3.911, 2.776, 17.678], [-1.029, 4.442, 17.679], [-0.445, 0.102, 18.243], [-3.328, -1.563, 18.236], [-5.638, -0.905, 18.846], [-2.746, 0.764, 18.84], [-2.165, 3.085, 19.404], [-5.053, 1.417, 19.407], [-4.483, 3.764, 19.99], [-1.596, 5.424, 20.003], [-1.029, 1.101, 20.592], [-3.904, -0.555, 20.577], [-3.334, 1.772, 21.116], [-0.45, 3.442, 21.139], [-2.755, 4.081, 21.761], [-5.626, 2.433, 21.77]]}, "structure_relaxed_in_r2scan": {"lattice_angstrom": [[0.0, 6.662, 0.0], [-5.77, -3.331, 0.0], [0.602, 1.292, 37.117]], "species": ["Ni", "Ni", "Mo", "Mo", "Ni", "Ni", "Ni", "Ni", "Si", "Ni", "Ni", "Ni", "Si", "Si", "Ni", "Ni", "Si", "Si", "Ni", "Si", "Si", "Si", "Si", "Si", "Si", "Si", "Si", "Si", "Si", "Si", "Si", "Si", "Si", "Si", "Si", "Si", "Si", "Si", "Si", "Si", "Si", "Si", "Si", "Si", "Si", "Si", "Si", "Si", "Si", "Si", "Si", "Si", "Si", "Si", "Si", "Ni", "Si", "Si", "Ni", "Ni", "Si", "Si", "Ni", "Ni", "Ni", "Si", "Ni", "Ni", "Ni", "Ni", "Mo", "Mo", "Ni", "Ni", "Ni", "Ni", "Ni", "Ni", "Ni", "Ni", "Mo", "Mo", "Ni", "Ni", "Ni", "Ni", "Ni", "Ni", "Ni", "Ni", "Mo", "Mo", "Ni", "Ni", "Ni", "Ni", "Ni", "Ni"], "cartesian_positions_angstrom": [[-5.614, -3.184, -14.794], [-2.731, -1.57, -14.721], [-5.026, -0.817, -14.262], [-2.217, 0.796, -14.279], [-1.621, 3.141, -13.589], [-4.468, 1.475, -13.562], [-0.954, 5.538, -13.012], [-3.986, 3.812, -12.892], [-0.457, 1.147, -12.503], [-3.295, -0.56, -12.39], [-5.66, 0.071, -11.811], [-2.765, 1.861, -11.725], [-2.17, 4.289, -11.533], [-5.028, 2.353, -11.39], [-1.347, 0.026, -10.691], [-4.922, -2.054, -10.604], [-3.85, 0.319, -10.392], [-1.188, 2.325, -10.197], [-0.542, 4.542, -9.702], [-0.096, 6.663, -8.621], [-1.871, 3.281, -8.122], [-3.775, -0.041, -8.119], [-3.893, 4.333, -7.56], [-5.694, 1.101, -7.444], [-1.827, 1.042, -7.405], [-1.923, 1.11, -5.104], [-3.846, -2.221, -5.104], [0.0, 4.442, -5.104], [0.0, 2.221, -4.318], [-1.923, -1.11, -4.318], [-3.846, 2.221, -4.318], [0.0, 2.221, -1.963], [-1.923, -1.11, -1.963], [-3.846, 2.221, -1.963], [-3.846, 0.0, -1.178], [0.0, 6.662, -1.178], [-1.923, 3.331, -1.178], [-3.846, 0.0, 1.178], [0.0, 6.662, 1.178], [-1.923, 3.331, 1.178], [-1.923, 1.11, 1.963], [-3.846, -2.221, 1.963], [0.0, 4.442, 1.963], [-1.923, 1.11, 4.318], [-3.846, -2.221, 4.318], [0.0, 4.442, 4.318], [0.0, 2.221, 5.104], [-1.923, -1.11, 5.104], [-3.846, 2.221, 5.104], [-2.0, -1.111, 7.392], [-3.855, 2.052, 7.454], [-5.699, -1.166, 7.6], [-1.983, 3.318, 8.024], [-5.773, 3.196, 8.146], [-3.758, -0.074, 8.62], [-0.371, 3.287, 9.754], [-2.624, 3.946, 10.184], [-5.756, 2.594, 10.376], [-4.671, -1.804, 10.651], [-2.531, -0.344, 10.646], [-4.561, 0.564, 11.364], [-1.536, 2.003, 11.46], [-3.845, 2.75, 11.714], [-1.099, 4.499, 11.799], [-0.466, 0.176, 12.381], [-3.341, -1.548, 12.477], [-2.815, 0.727, 12.943], [-5.574, -0.869, 12.922], [-5.073, 1.461, 13.542], [-2.176, 3.1, 13.569], [-4.526, 3.75, 14.239], [-1.562, 5.451, 14.249], [-1.069, 1.155, 14.703], [-3.916, -0.546, 14.765], [-3.349, 1.785, 15.316], [-0.433, 3.459, 15.313], [-2.749, 4.096, 15.932], [-5.638, 2.431, 15.957], [-5.067, -1.896, 16.494], [-2.165, -0.214, 16.505], [-1.6, 2.118, 17.087], [-4.478, 0.438, 17.102], [-3.904, 2.785, 17.679], [-1.025, 4.454, 17.672], [-0.434, 0.113, 18.256], [-3.317, -1.553, 18.245], [-5.635, -0.896, 18.845], [-2.745, 0.773, 18.836], [-2.154, 3.098, 19.416], [-5.045, 1.429, 19.413], [-4.473, 3.777, 19.992], [-1.58, 5.429, 20.005], [-1.014, 1.098, 20.593], [-3.878, -0.549, 20.593], [-3.31, 1.788, 21.134], [-0.429, 3.448, 21.165], [-2.739, 4.082, 21.776], [-5.605, 2.432, 21.782]]}}, {"contact_face": "(110)", "contact_strains_percent": [5.6, 0.3], "area_angstrom2": 89.7, "formula": "Mo19Ni99Si112", "electron_barrier_eV": 0.57, "hole_barrier_eV": 0.55, "interface_energy_J_per_m2": -1.23, "depth_of_the_deepest_atom_whose_bonding_differs_from_the_bulks_angstrom": 4.0, "k_mesh": [4, 2, 1], "largest_force_eV_per_angstrom": 0.075, "relaxation_settled": true, "thickest_mixed_layer_angstrom": 4.1, "contact_atoms": 118, "contact_atoms_over_3.6_angstrom_from_the_semiconductors": 42, "structure_from_the_learned_potential": {"lattice_angstrom": [[0.0, 6.662, 0.0], [-13.463, -3.331, 0.0], [2.625, -2.616, 38.468]], "species": ["Mo", "Mo", "Mo", "Mo", "Mo", "Mo", "Ni", "Ni", "Ni", "Ni", "Ni", "Ni", "Ni", "Ni", "Ni", "Si", "Ni", "Ni", "Si", "Si", "Si", "Si", "Ni", "Si", "Ni", "Ni", "Ni", "Si", "Ni", "Ni", "Ni", "Mo", "Ni", "Ni", "Ni", "Ni", "Ni", "Ni", "Si", "Si", "Si", "Si", "Si", "Si", "Si", "Ni", "Si", "Si", "Si", "Si", "Si", "Si", "Si", "Si", "Si", "Si", "Si", "Si", "Si", "Si", "Si", "Si", "Si", "Si", "Si", "Si", "Si", "Si", "Si", "Si", "Si", "Si", "Si", "Si", "Si", "Si", "Si", "Si", "Si", "Si", "Si", "Si", "Si", "Si", "Si", "Si", "Si", "Si", "Si", "Si", "Si", "Si", "Si", "Si", "Si", "Si", "Si", "Si", "Si", "Si", "Si", "Si", "Si", "Si", "Si", "Si", "Si", "Si", "Si", "Si", "Si", "Si", "Si", "Si", "Si", "Si", "Si", "Si", "Si", "Si", "Si", "Si", "Si", "Si", "Si", "Si", "Si", "Si", "Si", "Si", "Ni", "Ni", "Ni", "Si", "Si", "Si", "Si", "Si", "Ni", "Ni", "Si", "Ni", "Ni", "Si", "Si", "Ni", "Ni", "Ni", "Ni", "Ni", "Ni", "Ni", "Ni", "Si", "Ni", "Si", "Si", "Ni", "Ni", "Si", "Ni", "Si", "Ni", "Si", "Ni", "Ni", "Ni", "Ni", "Ni", "Ni", "Mo", "Mo", "Mo", "Mo", "Mo", "Mo", "Ni", "Ni", "Ni", "Ni", "Ni", "Ni", "Ni", "Ni", "Ni", "Ni", "Ni", "Ni", "Ni", "Ni", "Ni", "Ni", "Ni", "Ni", "Ni", "Ni", "Ni", "Ni", "Ni", "Ni", "Mo", "Mo", "Mo", "Mo", "Mo", "Mo", "Ni", "Ni", "Ni", "Ni", "Ni", "Ni", "Ni", "Ni", "Ni", "Ni", "Ni", "Ni", "Ni", "Ni", "Ni", "Ni", "Ni", "Ni", "Ni", "Ni", "Ni", "Ni", "Ni", "Ni"], "cartesian_positions_angstrom": [[-12.665, -1.207, -15.657], [-1.428, 4.897, -15.626], [-8.233, -0.054, -15.404], [-5.964, 3.846, -15.418], [-10.441, 2.679, -15.417], [-3.815, 1.047, -15.422], [-3.426, 3.397, -14.727], [-1.138, 0.678, -14.741], [-7.963, 2.38, -14.549], [-10.222, -1.523, -14.562], [-5.823, -0.416, -14.462], [-12.364, 1.219, -14.426], [-2.962, -0.816, -13.981], [-0.811, 3.034, -14.013], [-12.213, -3.024, -13.88], [-7.983, 4.615, -13.788], [-9.936, 0.809, -13.772], [-5.513, 2.179, -13.638], [-0.657, 5.601, -13.258], [-11.96, -0.768, -13.24], [-2.652, 1.625, -13.164], [-4.698, 4.544, -13.16], [-9.858, 3.238, -13.065], [-7.421, 0.818, -12.99], [-2.448, 3.933, -12.62], [-4.464, 0.274, -12.528], [-0.531, 1.276, -12.317], [-11.506, 2.084, -12.074], [-7.648, 3.126, -12.032], [-6.575, -1.228, -12.021], [-9.23, -1.22, -11.875], [-13.354, 0.517, -11.598], [-9.284, 1.338, -11.491], [-11.553, -2.223, -11.525], [-3.988, 2.522, -11.408], [-1.934, 6.016, -11.368], [-6.16, 1.286, -11.176], [-4.197, 4.982, -10.988], [-10.981, -0.056, -10.728], [-9.572, 3.473, -10.686], [-5.917, 3.529, -10.659], [-13.332, 3.225, -10.63], [-7.834, -0.082, -10.494], [-3.722, 0.528, -10.436], [-2.267, 3.853, -10.44], [-1.695, 1.661, -10.081], [-11.483, -0.01, -8.358], [-9.612, 3.342, -8.303], [-5.822, 3.33, -8.295], [-13.418, 3.311, -8.275], [-3.914, -0.046, -8.189], [-1.894, 3.286, -8.197], [-7.72, -0.029, -8.172], [-1.924, 1.03, -7.507], [-13.413, 1.08, -7.486], [-11.521, -2.204, -7.481], [-3.874, 4.375, -7.463], [-9.632, 1.133, -7.466], [-5.806, 1.12, -7.451], [-7.712, 4.415, -7.436], [-7.693, 4.442, -5.104], [-3.846, 4.442, -5.104], [-5.77, 1.11, -5.104], [0.0, 4.442, -5.104], [-1.923, 1.11, -5.104], [-9.616, 1.11, -5.104], [-11.539, -2.221, -5.104], [-5.77, -1.11, -4.318], [-1.923, 5.552, -4.318], [-3.846, 2.221, -4.318], [-11.539, 2.221, -4.318], [0.0, 2.221, -4.318], [-7.693, 2.221, -4.318], [-9.616, -1.11, -4.318], [-5.77, -1.11, -1.963], [-1.923, 5.552, -1.963], [-3.846, 2.221, -1.963], [-11.539, 2.221, -1.963], [0.0, 2.221, -1.963], [-7.693, 2.221, -1.963], [-9.616, -1.11, -1.963], [-3.846, 0.0, -1.178], [0.0, 6.662, -1.178], [-1.923, 3.331, -1.178], [-9.616, 3.331, -1.178], [-11.539, 0.0, -1.178], [-5.77, 3.331, -1.178], [-7.693, 0.0, -1.178], [-3.846, 0.0, 1.178], [0.0, 6.662, 1.178], [-1.923, 3.331, 1.178], [-9.616, 3.331, 1.178], [-11.539, 0.0, 1.178], [-5.77, 3.331, 1.178], [-7.693, 0.0, 1.178], [-1.923, 1.11, 1.963], [-11.539, -2.221, 1.963], [0.0, 4.442, 1.963], [-7.693, 4.442, 1.963], [-9.616, 1.11, 1.963], [-3.846, 4.442, 1.963], [-5.77, 1.11, 1.963], [-1.923, 1.11, 4.318], [-11.539, -2.221, 4.318], [0.0, 4.442, 4.318], [-7.693, 4.442, 4.318], [-9.616, 1.11, 4.318], [-3.846, 4.442, 4.318], [-5.77, 1.11, 4.318], [0.0, 2.221, 5.104], [-9.616, -1.11, 5.104], [-11.539, 2.221, 5.104], [-5.77, -1.11, 5.104], [-7.693, 2.221, 5.104], [-1.923, 5.552, 5.104], [-3.846, 2.221, 5.104], [-0.056, 2.216, 7.438], [-5.744, -1.109, 7.448], [-1.952, 5.571, 7.476], [-9.557, -1.114, 7.418], [-11.493, 2.224, 7.478], [-3.888, 2.225, 7.456], [-7.608, 2.228, 7.549], [-11.551, -0.052, 8.132], [-13.444, -3.333, 8.168], [-1.967, 3.341, 8.242], [-3.878, 0.015, 8.326], [-7.668, -0.012, 8.255], [-9.586, 3.349, 8.353], [-5.666, 3.429, 8.449], [-10.252, 1.34, 9.647], [-10.166, -1.301, 9.692], [-7.545, 3.128, 9.741], [0.055, 0.156, 10.477], [-2.876, 3.104, 10.401], [-4.165, 5.431, 10.5], [-8.28, -0.104, 10.564], [-11.997, -0.002, 10.498], [-4.188, 1.02, 10.545], [-0.608, 3.085, 11.292], [-10.261, 3.328, 10.706], [-5.115, 3.468, 10.68], [-6.064, -0.582, 11.559], [-2.159, -0.042, 11.24], [-6.367, 1.684, 11.282], [-8.618, 1.946, 11.551], [-12.062, 2.025, 11.508], [-11.935, -1.944, 11.707], [-8.683, -2.064, 11.716], [-10.285, 0.106, 11.923], [-2.568, 1.917, 12.233], [-2.723, 4.492, 12.212], [-6.734, 3.424, 12.702], [-0.576, 5.043, 12.577], [-8.092, -0.058, 12.979], [-4.324, 0.489, 12.841], [-0.355, 1.501, 12.976], [-10.368, 2.966, 12.997], [-12.496, 0.226, 13.223], [-6.255, -1.13, 13.743], [-4.366, 2.954, 13.446], [-10.346, -1.491, 13.584], [-1.95, -0.023, 13.552], [-8.366, 2.076, 13.813], [-12.777, -3.634, 14.114], [-6.148, 1.304, 14.188], [-8.364, -2.353, 14.374], [-1.706, 2.684, 14.328], [-3.933, -1.342, 14.323], [-10.344, 0.662, 14.37], [-5.814, 3.68, 15.263], [-12.523, -1.178, 15.17], [-3.626, 1.146, 15.189], [-1.34, 4.913, 15.165], [-8.063, -0.035, 15.426], [-10.409, 2.894, 15.396], [-12.326, 1.259, 15.854], [-10.069, -1.419, 16.008], [-7.828, 2.375, 16.05], [-5.577, -0.432, 15.97], [-3.365, 3.508, 15.935], [-1.12, 0.718, 15.81], [-0.821, 3.072, 16.699], [-12.229, -2.999, 16.737], [-9.849, 0.945, 16.816], [-7.548, -1.928, 16.829], [-5.338, 1.911, 16.82], [-3.069, -0.765, 16.692], [-11.84, -0.573, 17.507], [-9.502, 3.32, 17.622], [-7.262, 0.502, 17.631], [-5.054, 4.375, 17.552], [-2.836, 1.622, 17.501], [-0.634, 5.512, 17.459], [-0.416, 1.247, 18.29], [-11.607, 1.82, 18.27], [-9.311, -0.968, 18.36], [-7.049, 2.88, 18.395], [-4.796, 0.088, 18.354], [-2.589, 4.018, 18.29], [-11.351, -2.446, 19.066], [-9.062, 1.409, 19.159], [-6.786, -1.39, 19.158], [-4.555, 2.524, 19.148], [-2.36, -0.248, 19.087], [-0.14, 3.662, 19.07], [-11.103, -0.054, 19.874], [-8.788, 3.804, 19.95], [-6.51, 1.028, 19.938], [-4.312, 4.926, 19.938], [-2.121, 2.178, 19.895], [0.108, 6.059, 19.841], [0.315, 1.775, 20.624], [-10.902, 2.311, 20.608], [-8.52, -0.466, 20.703], [-6.304, 3.429, 20.744], [-4.081, 0.656, 20.733], [-1.878, 4.564, 20.699], [-10.508, -1.921, 21.39], [-8.206, 1.921, 21.471], [-6.05, -0.815, 21.51], [-3.836, 3.089, 21.514], [-1.644, 0.296, 21.447], [-12.89, 0.858, 21.423], [-12.589, -3.44, 22.168], [-10.258, 0.421, 22.215], [-8.066, -2.308, 22.312], [-5.829, 1.566, 22.305], [-3.603, -1.188, 22.365], [-1.384, 2.703, 22.272]]}, "structure_relaxed_in_r2scan": {"lattice_angstrom": [[0.0, 6.662, 0.0], [-13.463, -3.331, 0.0], [2.642, -2.594, 38.453]], "species": ["Mo", "Mo", "Mo", "Mo", "Mo", "Mo", "Ni", "Ni", "Ni", "Ni", "Ni", "Ni", "Ni", "Ni", "Ni", "Si", "Ni", "Ni", "Si", "Si", "Si", "Si", "Ni", "Si", "Ni", "Ni", "Ni", "Si", "Ni", "Ni", "Ni", "Mo", "Ni", "Ni", "Ni", "Ni", "Ni", "Ni", "Si", "Si", "Si", "Si", "Si", "Si", "Si", "Ni", "Si", "Si", "Si", "Si", "Si", "Si", "Si", "Si", "Si", "Si", "Si", "Si", "Si", "Si", "Si", "Si", "Si", "Si", "Si", "Si", "Si", "Si", "Si", "Si", "Si", "Si", "Si", "Si", "Si", "Si", "Si", "Si", "Si", "Si", "Si", "Si", "Si", "Si", "Si", "Si", "Si", "Si", "Si", "Si", "Si", "Si", "Si", "Si", "Si", "Si", "Si", "Si", "Si", "Si", "Si", "Si", "Si", "Si", "Si", "Si", "Si", "Si", "Si", "Si", "Si", "Si", "Si", "Si", "Si", "Si", "Si", "Si", "Si", "Si", "Si", "Si", "Si", "Si", "Si", "Si", "Si", "Si", "Si", "Si", "Ni", "Ni", "Ni", "Si", "Si", "Si", "Si", "Si", "Ni", "Ni", "Si", "Ni", "Ni", "Si", "Si", "Ni", "Ni", "Ni", "Ni", "Ni", "Ni", "Ni", "Ni", "Si", "Ni", "Si", "Si", "Ni", "Ni", "Si", "Ni", "Si", "Ni", "Si", "Ni", "Ni", "Ni", "Ni", "Ni", "Ni", "Mo", "Mo", "Mo", "Mo", "Mo", "Mo", "Ni", "Ni", "Ni", "Ni", "Ni", "Ni", "Ni", "Ni", "Ni", "Ni", "Ni", "Ni", "Ni", "Ni", "Ni", "Ni", "Ni", "Ni", "Ni", "Ni", "Ni", "Ni", "Ni", "Ni", "Mo", "Mo", "Mo", "Mo", "Mo", "Mo", "Ni", "Ni", "Ni", "Ni", "Ni", "Ni", "Ni", "Ni", "Ni", "Ni", "Ni", "Ni", "Ni", "Ni", "Ni", "Ni", "Ni", "Ni", "Ni", "Ni", "Ni", "Ni", "Ni", "Ni"], "cartesian_positions_angstrom": [[-12.668, -1.201, -15.635], [-1.42, 4.881, -15.626], [-8.262, -0.057, -15.42], [-5.975, 3.825, -15.428], [-10.459, 2.69, -15.423], [-3.819, 1.036, -15.45], [-3.438, 3.383, -14.737], [-1.149, 0.697, -14.723], [-7.958, 2.364, -14.544], [-10.234, -1.511, -14.552], [-5.89, -0.446, -14.457], [-12.365, 1.229, -14.382], [-2.95, -0.797, -13.978], [-0.774, 3.032, -13.979], [-12.239, -3.013, -13.841], [-8.021, 4.587, -13.792], [-9.926, 0.814, -13.777], [-5.512, 2.221, -13.608], [-0.682, 5.609, -13.242], [-11.931, -0.764, -13.21], [-2.694, 1.623, -13.189], [-4.672, 4.561, -13.191], [-9.896, 3.234, -13.07], [-7.45, 0.829, -12.96], [-2.457, 3.92, -12.639], [-4.482, 0.272, -12.528], [-0.602, 1.306, -12.252], [-11.507, 2.078, -12.021], [-7.669, 3.115, -12.029], [-6.575, -1.231, -12.067], [-9.211, -1.223, -11.878], [-13.364, 0.506, -11.585], [-9.302, 1.327, -11.49], [-11.551, -2.22, -11.503], [-3.969, 2.495, -11.378], [-1.912, 5.978, -11.327], [-6.147, 1.29, -11.182], [-4.196, 4.957, -11.033], [-10.968, -0.067, -10.72], [-9.565, 3.472, -10.67], [-5.921, 3.531, -10.686], [-13.31, 3.223, -10.624], [-7.81, -0.088, -10.512], [-3.721, 0.491, -10.433], [-2.254, 3.815, -10.46], [-1.685, 1.628, -10.002], [-11.483, -0.008, -8.348], [-9.611, 3.345, -8.3], [-5.82, 3.337, -8.3], [-13.423, 3.324, -8.267], [-3.908, -0.042, -8.17], [-1.897, 3.311, -8.192], [-7.706, -0.031, -8.182], [-1.928, 1.039, -7.49], [-13.412, 1.09, -7.488], [-11.516, -2.205, -7.474], [-3.881, 4.38, -7.459], [-9.622, 1.127, -7.469], [-5.803, 1.127, -7.454], [-7.712, 4.417, -7.434], [-7.693, 4.442, -5.104], [-3.846, 4.442, -5.104], [-5.77, 1.11, -5.104], [0.0, 4.442, -5.104], [-1.923, 1.11, -5.104], [-9.616, 1.11, -5.104], [-11.539, -2.221, -5.104], [-5.77, -1.11, -4.318], [-1.923, 5.552, -4.318], [-3.846, 2.221, -4.318], [-11.539, 2.221, -4.318], [0.0, 2.221, -4.318], [-7.693, 2.221, -4.318], [-9.616, -1.11, -4.318], [-5.77, -1.11, -1.963], [-1.923, 5.552, -1.963], [-3.846, 2.221, -1.963], [-11.539, 2.221, -1.963], [0.0, 2.221, -1.963], [-7.693, 2.221, -1.963], [-9.616, -1.11, -1.963], [-3.846, 0.0, -1.178], [0.0, 6.662, -1.178], [-1.923, 3.331, -1.178], [-9.616, 3.331, -1.178], [-11.539, 0.0, -1.178], [-5.77, 3.331, -1.178], [-7.693, 0.0, -1.178], [-3.846, 0.0, 1.178], [0.0, 6.662, 1.178], [-1.923, 3.331, 1.178], [-9.616, 3.331, 1.178], [-11.539, 0.0, 1.178], [-5.77, 3.331, 1.178], [-7.693, 0.0, 1.178], [-1.923, 1.11, 1.963], [-11.539, -2.221, 1.963], [0.0, 4.442, 1.963], [-7.693, 4.442, 1.963], [-9.616, 1.11, 1.963], [-3.846, 4.442, 1.963], [-5.77, 1.11, 1.963], [-1.923, 1.11, 4.318], [-11.539, -2.221, 4.318], [0.0, 4.442, 4.318], [-7.693, 4.442, 4.318], [-9.616, 1.11, 4.318], [-3.846, 4.442, 4.318], [-5.77, 1.11, 4.318], [0.0, 2.221, 5.104], [-9.616, -1.11, 5.104], [-11.539, 2.221, 5.104], [-5.77, -1.11, 5.104], [-7.693, 2.221, 5.104], [-1.923, 5.552, 5.104], [-3.846, 2.221, 5.104], [-0.052, 2.22, 7.436], [-5.744, -1.113, 7.452], [-1.963, 5.581, 7.48], [-9.541, -1.135, 7.419], [-11.49, 2.213, 7.468], [-3.894, 2.23, 7.444], [-7.602, 2.228, 7.574], [-11.542, -0.065, 8.126], [-13.438, -3.336, 8.157], [-1.971, 3.336, 8.222], [-3.888, 0.032, 8.324], [-7.661, -0.021, 8.274], [-9.589, 3.319, 8.339], [-5.663, 3.422, 8.451], [-10.268, 1.303, 9.649], [-10.149, -1.353, 9.673], [-7.54, 3.218, 9.785], [0.07, 0.121, 10.469], [-2.834, 3.088, 10.4], [-4.135, 5.44, 10.527], [-8.299, -0.137, 10.572], [-11.979, -0.063, 10.48], [-4.184, 1.031, 10.565], [-0.577, 3.124, 11.333], [-10.295, 3.291, 10.68], [-5.067, 3.465, 10.676], [-6.052, -0.56, 11.549], [-2.142, -0.024, 11.237], [-6.376, 1.698, 11.272], [-8.64, 1.927, 11.529], [-12.081, 1.959, 11.481], [-11.936, -1.969, 11.718], [-8.762, -2.09, 11.746], [-10.296, 0.086, 11.939], [-2.549, 1.931, 12.246], [-2.717, 4.511, 12.23], [-6.765, 3.45, 12.664], [-0.566, 5.058, 12.603], [-8.058, -0.061, 12.952], [-4.293, 0.477, 12.845], [-0.344, 1.517, 13.0], [-10.401, 2.884, 12.981], [-12.513, 0.221, 13.268], [-6.231, -1.136, 13.736], [-4.372, 2.968, 13.426], [-10.328, -1.547, 13.568], [-1.945, -0.011, 13.548], [-8.348, 2.074, 13.788], [-12.764, -3.617, 14.134], [-6.135, 1.283, 14.135], [-8.333, -2.352, 14.392], [-1.7, 2.686, 14.353], [-3.94, -1.352, 14.32], [-10.322, 0.608, 14.367], [-5.813, 3.663, 15.259], [-12.526, -1.169, 15.207], [-3.629, 1.154, 15.204], [-1.315, 4.916, 15.186], [-8.052, -0.026, 15.407], [-10.381, 2.872, 15.368], [-12.305, 1.274, 15.841], [-10.065, -1.428, 15.979], [-7.826, 2.385, 16.026], [-5.576, -0.438, 15.957], [-3.366, 3.514, 15.926], [-1.092, 0.708, 15.809], [-0.806, 3.078, 16.703], [-12.158, -2.994, 16.747], [-9.813, 0.949, 16.795], [-7.541, -1.917, 16.808], [-5.339, 1.914, 16.812], [-3.044, -0.759, 16.672], [-11.842, -0.581, 17.511], [-9.562, 3.329, 17.604], [-7.288, 0.51, 17.612], [-5.062, 4.382, 17.54], [-2.837, 1.622, 17.497], [-0.62, 5.507, 17.469], [-0.389, 1.246, 18.288], [-11.593, 1.811, 18.288], [-9.316, -0.958, 18.354], [-7.044, 2.893, 18.381], [-4.783, 0.102, 18.343], [-2.582, 4.03, 18.282], [-11.357, -2.456, 19.1], [-9.066, 1.419, 19.146], [-6.795, -1.373, 19.143], [-4.556, 2.531, 19.132], [-2.353, -0.243, 19.076], [-0.134, 3.657, 19.075], [-11.114, -0.07, 19.88], [-8.793, 3.806, 19.923], [-6.524, 1.026, 19.924], [-4.325, 4.924, 19.921], [-2.134, 2.172, 19.886], [0.1, 6.044, 19.85], [0.313, 1.782, 20.64], [-10.864, 2.293, 20.635], [-8.514, -0.45, 20.689], [-6.292, 3.441, 20.731], [-4.072, 0.664, 20.728], [-1.87, 4.564, 20.685], [-10.496, -1.923, 21.386], [-8.23, 1.942, 21.465], [-6.059, -0.807, 21.511], [-3.86, 3.092, 21.519], [-1.668, 0.303, 21.447], [-12.893, 0.856, 21.44], [-12.57, -3.421, 22.172], [-10.241, 0.428, 22.243], [-8.062, -2.279, 22.308], [-5.833, 1.582, 22.308], [-3.6, -1.188, 22.36], [-1.396, 2.716, 22.287]]}}, {"contact_face": "(101)", "contact_strains_percent": [1.8, -0.2], "area_angstrom2": 76.9, "formula": "Mo16Ni83Si96", "electron_barrier_eV": 0.54, "hole_barrier_eV": 0.58, "interface_energy_J_per_m2": -0.76, "rough_electron_barriers_at_the_semiconductors_upper_and_lower_faces_from_the_field_in_its_middle_eV": [0.6, 0.47], "depth_of_the_deepest_atom_whose_bonding_differs_from_the_bulks_angstrom": 3.9, "k_mesh": [4, 2, 1], "largest_force_eV_per_angstrom": 0.094, "relaxation_settled": true, "thickest_mixed_layer_angstrom": 3.8, "contact_atoms": 99, "contact_atoms_over_3.6_angstrom_from_the_semiconductors": 46, "structure_from_the_learned_potential": {"lattice_angstrom": [[0.0, 6.662, 0.0], [-11.539, 0.0, 0.0], [-2.094, 2.308, 37.527]], "species": ["Ni", "Ni", "Ni", "Ni", "Mo", "Mo", "Mo", "Mo", "Ni", "Ni", "Ni", "Ni", "Ni", "Ni", "Ni", "Ni", "Si", "Ni", "Ni", "Ni", "Si", "Si", "Ni", "Ni", "Si", "Si", "Si", "Si", "Si", "Ni", "Si", "Si", "Si", "Si", "Ni", "Ni", "Ni", "Ni", "Si", "Si", "Si", "Si", "Si", "Si", "Si", "Si", "Si", "Si", "Si", "Si", "Si", "Si", "Si", "Si", "Si", "Si", "Si", "Si", "Si", "Si", "Si", "Si", "Si", "Si", "Si", "Si", "Si", "Si", "Si", "Si", "Si", "Si", "Si", "Si", "Si", "Si", "Si", "Si", "Si", "Si", "Si", "Si", "Si", "Si", "Si", "Si", "Si", "Si", "Si", "Si", "Si", "Si", "Si", "Si", "Si", "Si", "Si", "Si", "Si", "Si", "Si", "Si", "Si", "Si", "Si", "Si", "Si", "Si", "Si", "Si", "Ni", "Si", "Ni", "Ni", "Ni", "Si", "Ni", "Si", "Si", "Ni", "Si", "Ni", "Si", "Ni", "Si", "Ni", "Si", "Ni", "Si", "Si", "Si", "Ni", "Ni", "Ni", "Ni", "Si", "Ni", "Ni", "Ni", "Mo", "Mo", "Mo", "Mo", "Ni", "Ni", "Ni", "Ni", "Ni", "Ni", "Ni", "Ni", "Ni", "Ni", "Ni", "Ni", "Ni", "Ni", "Ni", "Ni", "Mo", "Mo", "Mo", "Mo", "Ni", "Ni", "Ni", "Ni", "Ni", "Ni", "Ni", "Ni", "Ni", "Ni", "Ni", "Ni", "Ni", "Ni", "Ni", "Ni", "Mo", "Mo", "Mo", "Mo", "Ni", "Ni", "Ni", "Ni", "Ni", "Ni", "Ni", "Ni", "Ni", "Ni", "Ni", "Ni"], "cartesian_positions_angstrom": [[-10.803, 3.815, -14.987], [-2.154, 0.485, -14.944], [-5.006, 3.819, -14.942], [-7.905, 0.478, -14.964], [-8.51, 2.868, -14.554], [-11.403, 6.209, -14.483], [-5.533, 6.199, -14.449], [-2.728, 2.866, -14.382], [-0.441, 1.908, -13.868], [-3.277, 5.24, -13.798], [-9.025, 5.204, -13.816], [-6.228, 1.913, -13.785], [-6.742, 4.321, -13.155], [-0.938, 4.259, -13.166], [-3.853, 0.977, -13.152], [-9.594, 0.871, -13.048], [-7.43, 6.531, -12.728], [-10.202, 3.212, -12.622], [-4.541, 3.271, -12.43], [-1.624, 6.512, -12.298], [-10.599, 5.474, -12.224], [-7.958, 2.636, -12.143], [-4.98, 5.724, -11.965], [-2.148, 2.272, -11.84], [-11.575, 1.382, -11.771], [-2.786, 4.529, -11.698], [-5.579, 1.392, -11.65], [-6.038, 4.062, -10.869], [-3.395, 0.369, -10.858], [-7.752, 0.943, -10.637], [-8.425, 5.506, -10.608], [-9.766, 2.06, -10.495], [-0.581, 5.828, -10.37], [-1.033, 3.451, -10.296], [-10.329, 4.281, -10.332], [-7.942, 3.44, -9.902], [-4.188, 4.73, -9.761], [-5.522, 0.264, -9.716], [-5.789, 3.438, -8.418], [-3.742, 0.022, -8.351], [-7.682, 0.119, -8.401], [-0.036, -0.018, -8.232], [-9.637, 3.366, -8.202], [-1.844, 3.317, -8.125], [-5.727, 1.219, -7.554], [-7.664, 4.549, -7.512], [-3.786, 4.466, -7.488], [-9.624, 1.119, -7.477], [-1.904, 1.113, -7.429], [-11.515, 4.479, -7.376], [-5.77, 1.11, -5.104], [-7.693, 4.442, -5.104], [-1.923, 1.11, -5.104], [-3.846, 4.442, -5.104], [-9.616, 1.11, -5.104], [0.0, 4.442, -5.104], [-3.846, 2.221, -4.318], [-5.77, 5.552, -4.318], [0.0, 2.221, -4.318], [-1.923, 5.552, -4.318], [-7.693, 2.221, -4.318], [-9.616, 5.552, -4.318], [-3.846, 2.221, -1.963], [-5.77, 5.552, -1.963], [0.0, 2.221, -1.963], [-1.923, 5.552, -1.963], [-7.693, 2.221, -1.963], [-9.616, 5.552, -1.963], [-1.923, 3.331, -1.178], [-3.846, 6.662, -1.178], [-9.616, 3.331, -1.178], [0.0, 6.662, -1.178], [-5.77, 3.331, -1.178], [-7.693, 6.662, -1.178], [-1.923, 3.331, 1.178], [-3.846, 6.662, 1.178], [-9.616, 3.331, 1.178], [0.0, 6.662, 1.178], [-5.77, 3.331, 1.178], [-7.693, 6.662, 1.178], [0.0, 4.442, 1.963], [-1.923, 1.11, 1.963], [-7.693, 4.442, 1.963], [-9.616, 1.11, 1.963], [-3.846, 4.442, 1.963], [-5.77, 1.11, 1.963], [0.0, 4.442, 4.318], [-1.923, 1.11, 4.318], [-7.693, 4.442, 4.318], [-9.616, 1.11, 4.318], [-3.846, 4.442, 4.318], [-5.77, 1.11, 4.318], [-9.616, 5.552, 5.104], [0.0, 2.221, 5.104], [-5.77, 5.552, 5.104], [-7.693, 2.221, 5.104], [-1.923, 5.552, 5.104], [-3.846, 2.221, 5.104], [-5.833, 5.521, 7.479], [-1.839, 5.468, 7.376], [-3.832, 2.212, 7.464], [-7.794, 2.153, 7.515], [-0.042, 2.223, 7.514], [-9.524, 5.522, 7.487], [-3.805, 6.591, 7.969], [-9.703, 3.364, 8.442], [-5.836, 3.256, 8.136], [-11.472, -0.044, 8.172], [-1.965, 3.343, 8.4], [-7.668, 6.665, 8.584], [-9.723, 6.35, 9.801], [-2.966, 6.112, 10.03], [-9.938, 4.11, 10.784], [-0.293, 2.726, 10.023], [-7.721, 1.052, 10.849], [-6.079, 3.419, 10.426], [-7.512, 5.237, 10.655], [-9.779, 1.848, 10.54], [-11.903, 5.432, 10.334], [-2.176, 4.077, 10.634], [-1.78, 1.36, 11.058], [-4.544, 5.0, 11.255], [-3.89, 2.881, 11.476], [-3.81, 0.608, 11.772], [-6.002, -0.07, 11.737], [-11.236, 0.51, 11.67], [-8.054, 3.222, 11.819], [-5.88, 2.132, 12.331], [-9.047, 5.978, 12.207], [0.056, 2.69, 12.446], [-2.728, 5.336, 12.608], [-0.52, 4.949, 12.624], [-6.518, 4.653, 12.949], [-9.399, 1.595, 12.92], [-1.501, 0.649, 13.352], [-3.666, 1.745, 13.622], [-9.859, 4.026, 13.416], [-4.237, 3.898, 13.615], [-7.275, 0.464, 13.554], [-4.872, -0.389, 14.168], [-10.598, -0.291, 14.216], [-1.766, 3.161, 14.256], [-7.692, 2.913, 14.323], [-2.497, 5.434, 14.838], [-8.29, 5.329, 14.758], [-11.122, 2.061, 14.742], [-5.497, 2.009, 14.872], [-8.86, 1.047, 15.406], [-5.972, 4.384, 15.393], [-2.987, 1.06, 15.549], [-0.099, 4.468, 15.362], [-9.442, 3.436, 15.966], [-6.57, 0.072, 15.961], [-3.651, 3.427, 15.982], [-0.754, 0.131, 15.962], [-9.975, 5.796, 16.59], [-7.127, 2.439, 16.658], [-4.232, 5.79, 16.579], [-1.278, 2.485, 16.566], [-10.563, 1.504, 17.199], [-7.7, 4.831, 17.18], [-4.816, 1.487, 17.224], [-1.91, 4.839, 17.2], [-8.262, 0.539, 17.784], [-5.382, 3.868, 17.762], [-2.483, 0.537, 17.82], [-11.143, 3.892, 17.775], [-8.841, 2.908, 18.372], [-5.956, -0.438, 18.366], [-3.063, 2.898, 18.346], [-0.177, -0.419, 18.35], [-9.418, 5.269, 18.969], [-6.545, 1.926, 18.994], [-3.667, 5.259, 18.956], [-0.768, 1.938, 18.966], [-9.989, 0.966, 19.563], [-7.106, 4.287, 19.558], [-4.236, 0.952, 19.575], [-1.351, 4.292, 19.557], [-10.576, 3.334, 20.141], [-7.678, -0.004, 20.162], [-4.81, 3.338, 20.153], [-1.933, 0.0, 20.16], [-8.274, 2.387, 20.744], [-5.392, 5.706, 20.761], [-2.525, 2.383, 20.722], [-11.166, 5.73, 20.696], [-8.81, 4.733, 21.345], [-5.938, 1.406, 21.357], [-3.093, 4.739, 21.343], [-0.183, 1.409, 21.346], [-9.401, 0.434, 21.927], [-6.537, 3.782, 21.954], [-3.671, 0.431, 21.951], [-0.78, 3.759, 21.929]]}, "structure_relaxed_in_r2scan": {"lattice_angstrom": [[0.0, 6.662, 0.0], [-11.539, 0.0, 0.0], [-2.136, 2.395, 37.559]], "species": ["Ni", "Ni", "Ni", "Ni", "Mo", "Mo", "Mo", "Mo", "Ni", "Ni", "Ni", "Ni", "Ni", "Ni", "Ni", "Ni", "Si", "Ni", "Ni", "Ni", "Si", "Si", "Ni", "Ni", "Si", "Si", "Si", "Si", "Si", "Ni", "Si", "Si", "Si", "Si", "Ni", "Ni", "Ni", "Ni", "Si", "Si", "Si", "Si", "Si", "Si", "Si", "Si", "Si", "Si", "Si", "Si", "Si", "Si", "Si", "Si", "Si", "Si", "Si", "Si", "Si", "Si", "Si", "Si", "Si", "Si", "Si", "Si", "Si", "Si", "Si", "Si", "Si", "Si", "Si", "Si", "Si", "Si", "Si", "Si", "Si", "Si", "Si", "Si", "Si", "Si", "Si", "Si", "Si", "Si", "Si", "Si", "Si", "Si", "Si", "Si", "Si", "Si", "Si", "Si", "Si", "Si", "Si", "Si", "Si", "Si", "Si", "Si", "Si", "Si", "Si", "Si", "Ni", "Si", "Ni", "Ni", "Ni", "Si", "Ni", "Si", "Si", "Ni", "Si", "Ni", "Si", "Ni", "Si", "Ni", "Si", "Ni", "Si", "Si", "Si", "Ni", "Ni", "Ni", "Ni", "Si", "Ni", "Ni", "Ni", "Mo", "Mo", "Mo", "Mo", "Ni", "Ni", "Ni", "Ni", "Ni", "Ni", "Ni", "Ni", "Ni", "Ni", "Ni", "Ni", "Ni", "Ni", "Ni", "Ni", "Mo", "Mo", "Mo", "Mo", "Ni", "Ni", "Ni", "Ni", "Ni", "Ni", "Ni", "Ni", "Ni", "Ni", "Ni", "Ni", "Ni", "Ni", "Ni", "Ni", "Mo", "Mo", "Mo", "Mo", "Ni", "Ni", "Ni", "Ni", "Ni", "Ni", "Ni", "Ni", "Ni", "Ni", "Ni", "Ni"], "cartesian_positions_angstrom": [[-10.792, 3.756, -15.028], [-2.161, 0.429, -14.975], [-5.004, 3.76, -14.974], [-7.898, 0.409, -15.006], [-8.501, 2.806, -14.597], [-11.41, 6.161, -14.516], [-5.52, 6.135, -14.468], [-2.722, 2.813, -14.42], [-0.451, 1.857, -13.905], [-3.261, 5.187, -13.827], [-9.025, 5.131, -13.847], [-6.278, 1.827, -13.77], [-6.734, 4.287, -13.17], [-0.914, 4.227, -13.204], [-3.847, 0.925, -13.154], [-9.609, 0.815, -13.145], [-7.462, 6.481, -12.747], [-10.195, 3.168, -12.642], [-4.511, 3.247, -12.522], [-1.589, 6.496, -12.294], [-10.592, 5.431, -12.262], [-7.979, 2.658, -12.153], [-4.957, 5.675, -11.958], [-2.114, 2.236, -11.858], [-11.527, 1.38, -11.81], [-2.764, 4.497, -11.739], [-5.548, 1.371, -11.664], [-5.937, 3.953, -10.872], [-3.376, 0.298, -10.844], [-7.737, 0.929, -10.664], [-8.438, 5.526, -10.483], [-9.746, 2.055, -10.508], [-0.564, 5.808, -10.357], [-1.031, 3.457, -10.301], [-10.315, 4.273, -10.359], [-7.896, 3.43, -9.943], [-4.102, 4.748, -9.743], [-5.507, 0.278, -9.709], [-5.806, 3.478, -8.416], [-3.733, 0.064, -8.342], [-7.672, 0.149, -8.389], [-0.033, 0.024, -8.235], [-9.649, 3.407, -8.234], [-1.873, 3.365, -8.13], [-5.704, 1.261, -7.554], [-7.682, 4.579, -7.498], [-3.811, 4.513, -7.463], [-9.612, 1.156, -7.483], [-1.899, 1.156, -7.427], [-11.531, 4.51, -7.376], [-5.77, 1.11, -5.104], [-7.693, 4.442, -5.104], [-1.923, 1.11, -5.104], [-3.846, 4.442, -5.104], [-9.616, 1.11, -5.104], [0.0, 4.442, -5.104], [-3.846, 2.221, -4.318], [-5.77, 5.552, -4.318], [0.0, 2.221, -4.318], [-1.923, 5.552, -4.318], [-7.693, 2.221, -4.318], [-9.616, 5.552, -4.318], [-3.846, 2.221, -1.963], [-5.77, 5.552, -1.963], [0.0, 2.221, -1.963], [-1.923, 5.552, -1.963], [-7.693, 2.221, -1.963], [-9.616, 5.552, -1.963], [-1.923, 3.331, -1.178], [-3.846, 6.662, -1.178], [-9.616, 3.331, -1.178], [0.0, 6.662, -1.178], [-5.77, 3.331, -1.178], [-7.693, 6.662, -1.178], [-1.923, 3.331, 1.178], [-3.846, 6.662, 1.178], [-9.616, 3.331, 1.178], [0.0, 6.662, 1.178], [-5.77, 3.331, 1.178], [-7.693, 6.662, 1.178], [0.0, 4.442, 1.963], [-1.923, 1.11, 1.963], [-7.693, 4.442, 1.963], [-9.616, 1.11, 1.963], [-3.846, 4.442, 1.963], [-5.77, 1.11, 1.963], [0.0, 4.442, 4.318], [-1.923, 1.11, 4.318], [-7.693, 4.442, 4.318], [-9.616, 1.11, 4.318], [-3.846, 4.442, 4.318], [-5.77, 1.11, 4.318], [-9.616, 5.552, 5.104], [0.0, 2.221, 5.104], [-5.77, 5.552, 5.104], [-7.693, 2.221, 5.104], [-1.923, 5.552, 5.104], [-3.846, 2.221, 5.104], [-5.808, 5.5, 7.485], [-1.809, 5.439, 7.38], [-3.796, 2.196, 7.463], [-7.763, 2.12, 7.503], [-0.007, 2.187, 7.513], [-9.48, 5.498, 7.481], [-3.776, 6.575, 7.966], [-9.655, 3.331, 8.383], [-5.8, 3.228, 8.131], [-11.432, -0.083, 8.181], [-1.928, 3.316, 8.4], [-7.638, 6.646, 8.583], [-9.714, 6.33, 9.81], [-2.968, 6.163, 10.047], [-9.788, 4.056, 10.684], [-0.26, 2.766, 10.058], [-7.738, 0.972, 10.843], [-6.036, 3.413, 10.428], [-7.476, 5.193, 10.653], [-9.791, 1.799, 10.551], [-11.798, 5.302, 10.414], [-2.182, 4.095, 10.62], [-1.805, 1.448, 11.081], [-4.54, 5.0, 11.22], [-3.869, 2.904, 11.541], [-3.81, 0.61, 11.797], [-5.999, -0.096, 11.745], [-11.273, 0.493, 11.669], [-7.988, 3.163, 11.82], [-5.87, 2.1, 12.315], [-9.03, 5.953, 12.21], [0.068, 2.686, 12.459], [-2.761, 5.342, 12.618], [-0.572, 4.942, 12.714], [-6.488, 4.616, 12.951], [-9.407, 1.572, 12.896], [-1.544, 0.69, 13.351], [-3.727, 1.752, 13.656], [-9.843, 4.04, 13.332], [-4.226, 3.917, 13.619], [-7.289, 0.441, 13.545], [-4.904, -0.397, 14.203], [-10.607, -0.297, 14.21], [-1.8, 3.142, 14.228], [-7.719, 2.911, 14.332], [-2.503, 5.445, 14.828], [-8.315, 5.324, 14.746], [-11.147, 2.057, 14.712], [-5.536, 2.002, 14.891], [-8.896, 1.051, 15.392], [-6.003, 4.374, 15.399], [-3.021, 1.057, 15.558], [-0.123, 4.464, 15.34], [-9.462, 3.438, 15.948], [-6.6, 0.066, 15.962], [-3.662, 3.424, 15.971], [-0.76, 0.136, 15.938], [-10.004, 5.808, 16.576], [-7.164, 2.453, 16.668], [-4.254, 5.797, 16.578], [-1.304, 2.504, 16.545], [-10.581, 1.519, 17.197], [-7.738, 4.833, 17.187], [-4.854, 1.484, 17.239], [-1.927, 4.842, 17.193], [-8.291, 0.543, 17.784], [-5.402, 3.866, 17.767], [-2.504, 0.541, 17.822], [-11.162, 3.902, 17.764], [-8.882, 2.914, 18.384], [-6.0, -0.436, 18.371], [-3.096, 2.904, 18.352], [-0.213, -0.4, 18.341], [-9.441, 5.289, 18.964], [-6.567, 1.932, 18.996], [-3.68, 5.27, 18.945], [-0.785, 1.961, 18.949], [-10.03, 0.994, 19.567], [-7.142, 4.306, 19.561], [-4.272, 0.967, 19.576], [-1.379, 4.321, 19.546], [-10.611, 3.353, 20.139], [-7.712, 0.011, 20.162], [-4.843, 3.347, 20.152], [-1.961, 0.022, 20.154], [-8.299, 2.399, 20.757], [-5.418, 5.708, 20.766], [-2.55, 2.391, 20.716], [-11.188, 5.754, 20.697], [-8.848, 4.748, 21.356], [-5.979, 1.416, 21.364], [-3.133, 4.75, 21.336], [-0.229, 1.432, 21.355], [-9.416, 0.461, 21.936], [-6.575, 3.804, 21.969], [-3.696, 0.454, 21.946], [-0.816, 3.792, 21.92]]}}, {"contact_face": "(101)", "contact_strains_percent": [1.8, -0.2], "area_angstrom2": 76.9, "formula": "Mo16Ni80Si96", "electron_barrier_eV": 0.55, "hole_barrier_eV": 0.56, "interface_energy_J_per_m2": -0.67, "depth_of_the_deepest_atom_whose_bonding_differs_from_the_bulks_angstrom": 3.9, "k_mesh": [4, 2, 1], "largest_force_eV_per_angstrom": 0.064, "relaxation_settled": true, "thickest_mixed_layer_angstrom": 3.4, "contact_atoms": 96, "contact_atoms_over_3.6_angstrom_from_the_semiconductors": 43, "structure_from_the_learned_potential": {"lattice_angstrom": [[0.0, 6.662, 0.0], [-11.539, 0.0, 0.0], [-2.85, 3.122, 37.564]], "species": ["Ni", "Ni", "Ni", "Ni", "Mo", "Mo", "Mo", "Mo", "Ni", "Ni", "Ni", "Ni", "Si", "Ni", "Ni", "Ni", "Ni", "Ni", "Ni", "Ni", "Si", "Ni", "Ni", "Ni", "Si", "Si", "Si", "Ni", "Si", "Si", "Si", "Si", "Si", "Si", "Si", "Ni", "Si", "Si", "Si", "Si", "Si", "Si", "Si", "Si", "Si", "Si", "Si", "Si", "Si", "Si", "Si", "Si", "Si", "Si", "Si", "Si", "Si", "Si", "Si", "Si", "Si", "Si", "Si", "Si", "Si", "Si", "Si", "Si", "Si", "Si", "Si", "Si", "Si", "Si", "Si", "Si", "Si", "Si", "Si", "Si", "Si", "Si", "Si", "Si", "Si", "Si", "Si", "Si", "Si", "Si", "Si", "Si", "Si", "Si", "Si", "Si", "Si", "Si", "Si", "Si", "Si", "Si", "Si", "Si", "Si", "Si", "Si", "Si", "Ni", "Si", "Si", "Ni", "Ni", "Si", "Si", "Si", "Ni", "Si", "Ni", "Si", "Ni", "Ni", "Si", "Si", "Ni", "Ni", "Ni", "Ni", "Si", "Ni", "Si", "Si", "Ni", "Ni", "Ni", "Ni", "Mo", "Mo", "Mo", "Mo", "Ni", "Ni", "Ni", "Ni", "Ni", "Ni", "Ni", "Ni", "Ni", "Ni", "Ni", "Ni", "Ni", "Ni", "Ni", "Ni", "Mo", "Mo", "Mo", "Mo", "Ni", "Ni", "Ni", "Ni", "Ni", "Ni", "Ni", "Ni", "Ni", "Ni", "Ni", "Ni", "Ni", "Ni", "Ni", "Ni", "Mo", "Mo", "Mo", "Mo", "Ni", "Ni", "Ni", "Ni", "Ni", "Ni", "Ni", "Ni", "Ni", "Ni", "Ni", "Ni"], "cartesian_positions_angstrom": [[-4.675, 6.487, -15.055], [-10.456, 6.496, -15.001], [-1.799, 3.102, -15.02], [-7.577, 3.182, -14.938], [-6.926, 0.812, -14.54], [-1.284, 0.666, -14.521], [-4.066, 4.095, -14.47], [-9.848, 4.176, -14.339], [-0.709, 4.986, -13.937], [-6.355, 5.083, -13.896], [-3.502, 1.714, -13.872], [-9.278, 1.765, -13.783], [-0.104, 2.524, -13.333], [-8.598, 6.085, -13.284], [-3.056, 6.004, -13.275], [-5.774, 2.75, -13.221], [-11.129, 0.077, -12.612], [-5.25, 0.388, -12.526], [-2.217, 3.624, -12.509], [-8.118, 3.621, -12.236], [-7.307, 1.473, -12.085], [-4.581, 4.624, -11.933], [-1.872, 1.231, -11.842], [-11.342, 4.23, -11.801], [-1.463, 5.688, -11.776], [-6.709, 5.426, -11.726], [-3.96, 2.352, -11.73], [-9.373, 1.12, -11.42], [-9.502, 5.397, -11.382], [-3.668, 6.519, -10.893], [-6.09, 3.314, -10.802], [-1.197, 3.002, -10.506], [-9.894, 3.07, -10.513], [-11.478, 0.879, -10.492], [-7.862, 0.028, -10.187], [-5.25, 1.355, -9.999], [-3.822, 6.667, -8.429], [-5.771, 3.283, -8.392], [-1.882, 3.327, -8.282], [-0.016, 0.051, -8.275], [-9.634, 3.323, -8.209], [-7.704, 6.639, -7.938], [-3.854, 4.445, -7.572], [-5.72, 1.096, -7.482], [-1.944, 1.119, -7.467], [-0.002, 4.478, -7.467], [-7.676, 4.356, -7.451], [-9.668, 1.123, -7.393], [-5.77, 1.11, -5.104], [-7.693, 4.442, -5.104], [-1.923, 1.11, -5.104], [-3.846, 4.442, -5.104], [-9.616, 1.11, -5.104], [0.0, 4.442, -5.104], [-3.846, 2.221, -4.318], [-5.77, 5.552, -4.318], [0.0, 2.221, -4.318], [-1.923, 5.552, -4.318], [-7.693, 2.221, -4.318], [-9.616, 5.552, -4.318], [-3.846, 2.221, -1.963], [-5.77, 5.552, -1.963], [0.0, 2.221, -1.963], [-1.923, 5.552, -1.963], [-7.693, 2.221, -1.963], [-9.616, 5.552, -1.963], [-1.923, 3.331, -1.178], [-3.846, 6.662, -1.178], [-9.616, 3.331, -1.178], [0.0, 6.662, -1.178], [-5.77, 3.331, -1.178], [-7.693, 6.662, -1.178], [-1.923, 3.331, 1.178], [-3.846, 6.662, 1.178], [-9.616, 3.331, 1.178], [0.0, 6.662, 1.178], [-5.77, 3.331, 1.178], [-7.693, 6.662, 1.178], [0.0, 4.442, 1.963], [-1.923, 1.11, 1.963], [-7.693, 4.442, 1.963], [-9.616, 1.11, 1.963], [-3.846, 4.442, 1.963], [-5.77, 1.11, 1.963], [0.0, 4.442, 4.318], [-1.923, 1.11, 4.318], [-7.693, 4.442, 4.318], [-9.616, 1.11, 4.318], [-3.846, 4.442, 4.318], [-5.77, 1.11, 4.318], [-9.616, 5.552, 5.104], [0.0, 2.221, 5.104], [-5.77, 5.552, 5.104], [-7.693, 2.221, 5.104], [-1.923, 5.552, 5.104], [-3.846, 2.221, 5.104], [-5.771, 5.554, 7.414], [-3.804, 2.201, 7.432], [-9.716, 5.498, 7.455], [-7.722, 2.21, 7.451], [-1.951, 5.544, 7.539], [-11.459, 2.213, 7.554], [-5.756, 3.315, 8.055], [-7.752, 6.614, 8.092], [-1.887, 3.314, 8.215], [-3.908, 0.026, 8.311], [-9.517, 3.344, 8.462], [-0.021, 0.03, 8.478], [-2.038, 6.189, 9.968], [-7.854, 5.896, 10.274], [-5.593, 3.299, 10.336], [-10.446, 2.437, 10.392], [-8.007, 3.541, 10.378], [-2.098, 3.64, 10.529], [-10.285, 6.771, 10.594], [-4.525, 6.638, 10.633], [-6.5, 1.328, 11.318], [-1.46, 1.427, 11.348], [-3.955, 4.507, 11.388], [-9.879, 4.403, 11.452], [-3.98, 2.049, 11.636], [-6.242, 5.37, 11.669], [-0.66, 5.649, 11.762], [-8.805, 1.98, 11.861], [-0.383, 3.416, 12.176], [-8.577, 6.463, 12.318], [-2.894, 6.53, 12.344], [-11.012, 0.975, 12.611], [-5.923, 3.305, 12.693], [-8.114, 4.102, 12.974], [-5.14, 0.666, 13.127], [-2.416, 4.244, 13.159], [-10.438, 5.169, 13.532], [-1.82, 1.85, 13.566], [-7.468, 1.756, 13.668], [-4.684, 5.123, 13.678], [-9.893, 2.78, 14.191], [-1.124, 6.18, 14.262], [-7.017, 6.01, 14.284], [-4.062, 2.722, 14.362], [-9.31, 0.396, 14.696], [-0.616, 3.741, 14.729], [-3.444, 0.357, 14.79], [-6.402, 3.672, 14.893], [-0.036, 1.39, 15.344], [-2.909, 4.692, 15.441], [-5.796, 1.28, 15.421], [-8.731, 4.665, 15.384], [-10.976, 5.66, 15.976], [-2.29, 2.314, 16.015], [-5.218, 5.621, 16.028], [-8.151, 2.307, 15.975], [-10.447, 3.296, 16.568], [-1.751, 6.622, 16.62], [-4.654, 3.282, 16.647], [-7.575, 6.62, 16.58], [-9.858, 0.91, 17.168], [-1.166, 4.248, 17.204], [-4.046, 0.894, 17.208], [-6.99, 4.249, 17.227], [-0.593, 1.869, 17.776], [-3.479, 5.196, 17.8], [-6.394, 1.862, 17.757], [-9.288, 5.199, 17.78], [-0.038, 6.176, 18.399], [-2.902, 2.841, 18.376], [-5.811, 6.175, 18.367], [-8.716, 2.831, 18.351], [-10.983, 3.81, 18.978], [-2.31, 0.478, 18.986], [-5.222, 3.813, 18.976], [-8.123, 0.468, 18.957], [-10.421, 1.444, 19.57], [-1.75, 4.786, 19.587], [-4.639, 1.453, 19.549], [-7.554, 4.783, 19.564], [-9.858, 5.748, 20.182], [-1.171, 2.403, 20.163], [-4.059, 5.746, 20.156], [-6.969, 2.392, 20.118], [-0.604, 6.699, 20.821], [-3.472, 3.366, 20.735], [-6.374, 6.68, 20.723], [-9.256, 3.35, 20.719], [-0.045, 4.343, 21.38], [-2.9, 1.002, 21.345], [-5.814, 4.322, 21.318], [-8.68, 0.994, 21.345], [-10.979, 1.976, 21.942], [-2.318, 5.318, 21.978], [-5.238, 1.928, 21.886], [-8.079, 5.318, 21.931]]}, "structure_relaxed_in_r2scan": {"lattice_angstrom": [[0.0, 6.662, 0.0], [-11.539, 0.0, 0.0], [-2.828, 3.105, 37.582]], "species": ["Ni", "Ni", "Ni", "Ni", "Mo", "Mo", "Mo", "Mo", "Ni", "Ni", "Ni", "Ni", "Si", "Ni", "Ni", "Ni", "Ni", "Ni", "Ni", "Ni", "Si", "Ni", "Ni", "Ni", "Si", "Si", "Si", "Ni", "Si", "Si", "Si", "Si", "Si", "Si", "Si", "Ni", "Si", "Si", "Si", "Si", "Si", "Si", "Si", "Si", "Si", "Si", "Si", "Si", "Si", "Si", "Si", "Si", "Si", "Si", "Si", "Si", "Si", "Si", "Si", "Si", "Si", "Si", "Si", "Si", "Si", "Si", "Si", "Si", "Si", "Si", "Si", "Si", "Si", "Si", "Si", "Si", "Si", "Si", "Si", "Si", "Si", "Si", "Si", "Si", "Si", "Si", "Si", "Si", "Si", "Si", "Si", "Si", "Si", "Si", "Si", "Si", "Si", "Si", "Si", "Si", "Si", "Si", "Si", "Si", "Si", "Si", "Si", "Si", "Ni", "Si", "Si", "Ni", "Ni", "Si", "Si", "Si", "Ni", "Si", "Ni", "Si", "Ni", "Ni", "Si", "Si", "Ni", "Ni", "Ni", "Ni", "Si", "Ni", "Si", "Si", "Ni", "Ni", "Ni", "Ni", "Mo", "Mo", "Mo", "Mo", "Ni", "Ni", "Ni", "Ni", "Ni", "Ni", "Ni", "Ni", "Ni", "Ni", "Ni", "Ni", "Ni", "Ni", "Ni", "Ni", "Mo", "Mo", "Mo", "Mo", "Ni", "Ni", "Ni", "Ni", "Ni", "Ni", "Ni", "Ni", "Ni", "Ni", "Ni", "Ni", "Ni", "Ni", "Ni", "Ni", "Mo", "Mo", "Mo", "Mo", "Ni", "Ni", "Ni", "Ni", "Ni", "Ni", "Ni", "Ni", "Ni", "Ni", "Ni", "Ni"], "cartesian_positions_angstrom": [[-4.69, 6.486, -15.062], [-10.455, 6.498, -15.01], [-1.808, 3.077, -15.028], [-7.59, 3.177, -14.934], [-6.933, 0.798, -14.556], [-1.29, 0.646, -14.525], [-4.083, 4.081, -14.469], [-9.858, 4.175, -14.361], [-0.722, 4.957, -13.957], [-6.375, 5.086, -13.887], [-3.508, 1.709, -13.873], [-9.29, 1.763, -13.774], [-0.114, 2.54, -13.346], [-8.634, 6.066, -13.282], [-3.067, 5.998, -13.292], [-5.794, 2.734, -13.22], [-11.13, 0.053, -12.606], [-5.27, 0.376, -12.525], [-2.204, 3.605, -12.501], [-8.13, 3.628, -12.248], [-7.341, 1.47, -12.116], [-4.596, 4.614, -11.943], [-1.862, 1.214, -11.858], [-11.339, 4.239, -11.803], [-1.478, 5.674, -11.805], [-6.725, 5.415, -11.717], [-3.971, 2.336, -11.748], [-9.394, 1.122, -11.392], [-9.492, 5.41, -11.352], [-3.672, 6.506, -10.888], [-6.1, 3.309, -10.816], [-1.178, 2.997, -10.498], [-9.886, 3.09, -10.5], [-11.482, 0.9, -10.478], [-7.83, 0.063, -10.198], [-5.233, 1.382, -9.992], [-3.819, 6.662, -8.431], [-5.769, 3.274, -8.386], [-1.886, 3.328, -8.28], [-0.018, 0.045, -8.274], [-9.63, 3.337, -8.198], [-7.689, 6.651, -7.947], [-3.858, 4.438, -7.568], [-5.708, 1.094, -7.465], [-1.946, 1.115, -7.465], [-0.005, 4.471, -7.46], [-7.669, 4.362, -7.453], [-9.663, 1.127, -7.397], [-5.77, 1.11, -5.104], [-7.693, 4.442, -5.104], [-1.923, 1.11, -5.104], [-3.846, 4.442, -5.104], [-9.616, 1.11, -5.104], [0.0, 4.442, -5.104], [-3.846, 2.221, -4.318], [-5.77, 5.552, -4.318], [0.0, 2.221, -4.318], [-1.923, 5.552, -4.318], [-7.693, 2.221, -4.318], [-9.616, 5.552, -4.318], [-3.846, 2.221, -1.963], [-5.77, 5.552, -1.963], [0.0, 2.221, -1.963], [-1.923, 5.552, -1.963], [-7.693, 2.221, -1.963], [-9.616, 5.552, -1.963], [-1.923, 3.331, -1.178], [-3.846, 6.662, -1.178], [-9.616, 3.331, -1.178], [0.0, 6.662, -1.178], [-5.77, 3.331, -1.178], [-7.693, 6.662, -1.178], [-1.923, 3.331, 1.178], [-3.846, 6.662, 1.178], [-9.616, 3.331, 1.178], [0.0, 6.662, 1.178], [-5.77, 3.331, 1.178], [-7.693, 6.662, 1.178], [0.0, 4.442, 1.963], [-1.923, 1.11, 1.963], [-7.693, 4.442, 1.963], [-9.616, 1.11, 1.963], [-3.846, 4.442, 1.963], [-5.77, 1.11, 1.963], [0.0, 4.442, 4.318], [-1.923, 1.11, 4.318], [-7.693, 4.442, 4.318], [-9.616, 1.11, 4.318], [-3.846, 4.442, 4.318], [-5.77, 1.11, 4.318], [-9.616, 5.552, 5.104], [0.0, 2.221, 5.104], [-5.77, 5.552, 5.104], [-7.693, 2.221, 5.104], [-1.923, 5.552, 5.104], [-3.846, 2.221, 5.104], [-5.76, 5.556, 7.417], [-3.781, 2.198, 7.441], [-9.699, 5.484, 7.442], [-7.713, 2.219, 7.444], [-1.922, 5.55, 7.531], [-11.441, 2.217, 7.53], [-5.744, 3.31, 8.056], [-7.752, 6.626, 8.072], [-1.859, 3.322, 8.222], [-3.885, 0.014, 8.318], [-9.507, 3.335, 8.46], [0.029, 0.033, 8.446], [-2.041, 6.215, 9.982], [-7.82, 5.96, 10.264], [-5.6, 3.296, 10.341], [-10.423, 2.487, 10.436], [-8.021, 3.578, 10.413], [-2.069, 3.679, 10.526], [-10.321, 6.786, 10.584], [-4.533, 6.611, 10.635], [-6.497, 1.302, 11.318], [-1.483, 1.461, 11.366], [-3.953, 4.484, 11.38], [-9.87, 4.444, 11.492], [-4.007, 2.033, 11.625], [-6.247, 5.33, 11.644], [-0.66, 5.663, 11.759], [-8.782, 1.98, 11.873], [-0.393, 3.436, 12.211], [-8.611, 6.444, 12.292], [-2.904, 6.543, 12.346], [-11.025, 1.007, 12.614], [-5.93, 3.288, 12.7], [-8.123, 4.091, 12.996], [-5.146, 0.688, 13.159], [-2.446, 4.238, 13.178], [-10.476, 5.167, 13.551], [-1.827, 1.851, 13.582], [-7.457, 1.738, 13.672], [-4.699, 5.118, 13.651], [-9.907, 2.786, 14.187], [-1.135, 6.177, 14.28], [-7.026, 6.012, 14.274], [-4.052, 2.732, 14.388], [-9.33, 0.405, 14.683], [-0.643, 3.744, 14.754], [-3.452, 0.364, 14.789], [-6.4, 3.678, 14.886], [-0.041, 1.384, 15.344], [-2.92, 4.702, 15.463], [-5.801, 1.28, 15.442], [-8.736, 4.673, 15.386], [-10.988, 5.658, 15.983], [-2.301, 2.306, 16.028], [-5.236, 5.618, 16.012], [-8.168, 2.307, 15.96], [-10.448, 3.287, 16.56], [-1.752, 6.619, 16.627], [-4.662, 3.279, 16.654], [-7.584, 6.61, 16.572], [-9.86, 0.906, 17.171], [-1.17, 4.25, 17.228], [-4.056, 0.896, 17.228], [-6.995, 4.24, 17.232], [-0.591, 1.873, 17.784], [-3.488, 5.199, 17.814], [-6.408, 1.859, 17.77], [-9.296, 5.196, 17.788], [-0.03, 6.172, 18.414], [-2.899, 2.838, 18.394], [-5.81, 6.165, 18.369], [-8.711, 2.825, 18.357], [-10.986, 3.798, 18.976], [-2.316, 0.471, 18.993], [-5.236, 3.805, 18.978], [-8.13, 0.458, 18.957], [-10.408, 1.424, 19.571], [-1.744, 4.774, 19.6], [-4.636, 1.436, 19.56], [-7.549, 4.763, 19.571], [-9.852, 5.741, 20.191], [-1.165, 2.398, 20.168], [-4.062, 5.736, 20.16], [-6.965, 2.378, 20.132], [-0.603, 6.694, 20.832], [-3.475, 3.366, 20.745], [-6.369, 6.672, 20.736], [-9.259, 3.34, 20.722], [-0.025, 4.339, 21.389], [-2.882, 0.998, 21.359], [-5.803, 4.307, 21.336], [-8.669, 0.982, 21.361], [-10.973, 1.957, 21.942], [-2.317, 5.301, 21.992], [-5.236, 1.914, 21.902], [-8.085, 5.3, 21.945]]}}], "notes_on_the_results": {"notes": ["in all of its cells the two crystals have mixed, so the interface isn't abrupt: the barrier there is that of the mixed layer found, and not of the contact's own crystal and face, and the interface energy includes the heat of that reaction, as far as this thin cell and short search let it go", "the search could add or remove atoms at the chemical potentials given, as if from a reservoir, and the interface energy includes what that gained; had the two crystals been their only source, with pure elements left over, the same cells would give −0.87 J/m², or less if those elements reacted in turn"]}, "run_times": ["structure search with the learned potential PET-MAD, 8 runs (98 to 230 atoms): 480 to 1,347 s each on 16 vCPUs (AMD EPYC, Intel Xeon).", "r²SCAN relaxation in our DFT code, 4 runs (98 to 230 atoms): 113 to 375 s each on 16 vCPUs (AMD EPYC, Intel Xeon).", "r²SCAN single point in our DFT code (98 atoms): 757 s on 16 vCPUs (AMD EPYC).", "r²SCAN single point in our DFT code (230 atoms): 157 s on 60 vCPUs (AMD EPYC).", "r²SCAN single point in our DFT code, 2 runs (192 to 195 atoms): 189 to 270 s each on 16 vCPUs (AMD EPYC, Intel Xeon)."]}